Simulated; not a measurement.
{"formula": "K2Te", "space_group": "Fm-3m", "property": "point defect", "of": {"defect": "Sr on K's site"}, "method": {"name": "r²SCAN+rVV10 supercell at one k-point, searched from several starting structures in PBEsol, corrected for its size, and set against HSE06's band edges", "program": "VASP 6.6.1, with our DFT code for the band edges and the permittivity, and pydefect 0.10.1 for the correction"}, "notes": ["Charges from +1 to −1 were calculated, in a supercell of 48 atoms whose images lie 14.1 Å apart. There, at one mean-value k-point, away from Γ, VASP relaxed ten defect structures with PBEsol, and then, with r²SCAN+rVV10, the best at each charge that the defect held. A relaxation stops, often at its first step in the second functional, once it is predicted to gain under 4 meV more in the first or 8 meV in the second, and that gain is counted. One that runs out of steps may have up to 50 meV left. The size correction (after Kumagai and Oba) uses a static permittivity of 5.4.", "The remaining notes are on the crystal's structure and ground state.", "The gap in r²SCAN+rVV10 is typically 20 to 30% too narrow, by our tests.", "With spin–orbit coupling a gap in r²SCAN+rVV10 is usually too narrow, so it needn't be nearer the real one than the gap without."], "caution": "Some of these results are doubtful; see the notes after them.", "structure": {"cell": {"a": 8.12}, "sites": [["K", "8c", 0.25, 0.25, 0.25], ["Te", "4a", 0, 0, 0]], "relaxed_in": "r²SCAN+rVV10", "starting_structure": "a measured one from the Crystallography Open Database"}, "values": {"host_band_gap_eV": 2.99, "stable_charges": [1, 0], "transition_levels": [{"charges": "+1/0", "above_valence_band_eV": 2.85, "below_conduction_band_eV": 0.14, "kind": "shallow donor"}], "formation_energy_with_fermi_level_at_valence_band_top_eV": {"+1": -2.11, "0": 0.75}, "formation_energy_with_fermi_level_in_mid_gap_eV": -0.61, "growth_for_these_energies": {"favours_the_defect": "most", "chemical_potentials_from_elements_at_0_K_eV": {"Sr": -0.47, "K": 0.0}, "in_equilibrium_with": ["elemental K", "solid SrTe from the Materials Project"]}}, "ground_state": {"method": "r²SCAN+rVV10", "program": "our DFT code", "energy_above_hull_meV_per_atom": 0, "magnetic_order": "none"}, "notes_on_the_results": {"notes": ["Aligned by the mean electrostatic potential, HSE06's valence-band top lies 0.28 eV below r²SCAN+rVV10's, and its conduction-band bottom 0.20 eV above r²SCAN+rVV10's, whose gap is 2.52 eV with the supercell's settings. These values leave out spin–orbit coupling, which narrows the ground state's gap by 0.21 eV. Unless it is said below, a deep level stays put while those edges move, so its depth changes by that edge's shift.", "The level (+1/0) is shallow: no deeper state of its electron was found by a search that began in PBEsol, and a hydrogen-like model with a calculated band mass of 0.31 free-electron masses binds it by roughly 0.14 eV.", "At a charge of +1, it has 4 Te at 3.27 Å and 6 K at 4.19 Å, where K had 4 Te at 3.52 Å and 6 K at 4.06 Å.", "At a charge of −1 the extra electrons spread widely from each of the search's usual starting structures that settled in PBEsol, whose conduction band lies too low. So four distorted starting structures were relaxed again at a k-point where that band lies 0.80 eV higher. None gave a settled structure with those electrons localised in the gap. A DX centre isn't ruled out.", "With the Fermi level less than 2.11 eV above the valence-band top its energy is below zero, so it would form until it had pushed the Fermi level back.", "Only the nearest neighbours are listed, so longer bonds may be left out. HSE06 often makes so wide a gap too narrow, by a few tenths of an eV or, in the widest, by over 2 eV, so levels may lie further from one edge or both than is given, and one just inside the true gap may be missed. The edges' error also passes into the formation energies of charged states, and of those with a shallow or localised carrier.", "Another form of this crystal is 1 meV per atom lower, so this one may be unstable to a distortion that this supercell can't hold."], "on_the_method": {"known_error": "Twenty donors' levels were 0.15 eV from measured ones on average, but the seven deeper than 0.1 eV were 0.4 off and the worst 1.4; formation energies were 0.5 eV off for Schottky and Frenkel pairs, nearly all in halides, and a like calculation of neutral oxygen vacancies was 0.8 eV off."}}, "run_times": {"this_property": ["Our DFT code, r²SCAN single point, 2 runs (3 atoms): 4 s (4×4×4 k-mesh) and 4 s (7×7×7 k-mesh) on 4 vCPUs (AMD EPYC).", "Our DFT code, r²SCAN single point with band energies, 2 runs (3 atoms, 4×4×4 k-mesh): 3 s (bands at 12 k-points) and 4 s (bands at 33 k-points) on 4 vCPUs (AMD EPYC).", "Our DFT code, HSE06 single point with band energies (3 atoms, 4×4×4 k-mesh, bands at 1 k-point): 10 s on 16 vCPUs (AMD EPYC).", "Our DFT code, r²SCAN single point with band energies (3 atoms, 5×5×5 k-mesh, bands at 4 k-points): 5 s on 4 vCPUs (AMD EPYC).", "Our DFT code, r²SCAN DFPT Γ-point phonons, permittivity and Born charges with their ground state (3 atoms, 5×5×5 k-mesh, further k-points of its own for the field's response): 17 s on 4 vCPUs (AMD EPYC).", "pydefect, finite-size charge corrections, 9 runs: 2 to 3 s each on 4 vCPUs, summing to 19 s.", "Its runs, timed or not, include those on the perfect crystal, and any on an element, but not those behind its hull of competing phases."]}}